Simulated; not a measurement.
{"formula": "Cu2C4N2H4SI2", "space_group": "P-1", "property": "band gap", "method": {"name": "HSE06, without phonons or spin–orbit coupling, but for the values that name the coupling", "program": "dft", "known_error": "In our tests on 80 compounds of Cu or Ag, HSE06 missed the measured gap by 0.35 eV on average, and was usually too narrow."}, "notes": ["The change that spin–orbit coupling makes to the gap is from HSE06 made self-consistent with it.", "Coordinates of k are in the reciprocal axes of the conventional cell.", "The remaining notes are on the crystal's structure and ground state.", "r²SCAN binds monovalent Cu in halides too weakly against divalent Cu and the metal, by 0.3 to 0.5 eV for each Cu atom in our tests against measurement. So it makes the real CuCl, CuBr and CuI unstable, and halides with less Cu too stable."], "structure": {"cell": {"a": 7.259, "b": 7.898, "c": 8.647, "alpha": 98.1, "beta": 100.81, "gamma": 109.97}, "sites": [["Cu", "2i", 0.0922, 0.2268, 0.0476], ["Cu", "2i", 0.1578, 0.581, 0.1144], ["C", "2i", 0.295, 1.0006, 0.5833], ["C", "2i", 0.3035, 0.8405, 0.622], ["C", "2i", 0.3913, 0.9838, 0.1731], ["C", "2i", 0.4558, 0.1644, 0.6648], ["N", "2i", 0.3887, 0.8258, 0.2181], ["N", "2i", 0.4605, 0.8527, 0.739], ["H", "2i", 0.1724, 0.9996, 0.4898], ["H", "2i", 0.1936, 0.7029, 0.5642], ["H", "2i", 0.464, 0.2941, 0.6327], ["H", "2i", 0.4677, 0.7347, 0.7701], ["S", "2i", 0.2253, 0.9897, 0.009], ["I", "2i", 0.1955, 0.4199, 0.8371], ["I", "2i", 0.2172, 0.3778, 0.3492]], "relaxed_in": "r²SCAN+rVV10", "starting_structure": "a measured one from the Crystallography Open Database"}, "values": {"band_gap_eV": 1.98, "gap_type": "indirect, but nearly direct", "valence_top_at": "zone-boundary point k = (0, 0.5, 0)", "conduction_bottom_at": "Γ", "least_direct_gap_eV": 1.99, "least_direct_gap_at": "Γ", "band_gap_with_spin_orbit_eV": 1.88, "least_direct_gap_with_spin_orbit_eV": 1.89}, "ground_state": {"method": "r²SCAN+rVV10", "program": "dft", "energy_above_hull_meV_per_atom": 192, "band_gap_eV": 1.06, "band_gap_with_spin_orbit_eV": 1.01, "magnetic_order": "none"}, "run_times": {"this_property": ["HSE06 single point with band energies (30 atoms, 36 k-points, bands at 7 k-points): 67 s on 32 vCPUs (AMD EPYC).", "HSE06 single point (30 atoms, 12 k-points): 37 s on 16 vCPUs (AMD EPYC).", "HSE06+SOC single point (30 atoms, 12 k-points): 2.5 min on 16 vCPUs (AMD EPYC).", "Together these used 86 vCPU-minutes."]}}